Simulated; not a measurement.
{"formula": "YbZn3O4", "space_group": "Cmmm", "property": "band gap", "method": {"name": "HSE06, without phonons or spin–orbit coupling", "program": "dft", "known_error": "In our tests HSE06 left no gap in two magnets that are measured to have one of about 1 eV or more."}, "notes": ["The calculation keeps the crystal's symmetry, so it could miss a gap that needs orbitals or charges to order, or atoms to pair.", "The remaining notes are on the crystal's structure and ground state.", "r²SCAN binds trivalent Yb too weakly, by about 0.6 eV for each Yb atom beyond its usual error, and divalent YbCl₂ by 0.4, in our tests against measurement. It also puts Yb's filled 4f levels too high, which narrows the gap of a compound of divalent Yb or closes it.", "r²SCAN can give a metal moments that are too large, or that the real one lacks, and can choose the wrong order."], "caution": "The crystal's structure or ground state is in some doubt; see the notes after the results.", "structure": {"cell": {"a": 6.262, "b": 8.798, "c": 3.194}, "sites": [["Yb", "2a", 0, 0, 0], ["Zn", "2b", 0.5, 0, 0], ["Zn", "4f", 0.25, 0.25, 0.5], ["O", "4h", 0.2622, 0, 0.5], ["O", "4i", 0, 0.2616, 0]], "relaxed_in": "r²SCAN", "starting_structure": "a calculated one from the Alexandria database"}, "values": {"band_gap_eV": 0.0, "sizes_of_the_largest_moments_within_atomic_spheres_μB": {"Yb": 0.21}}, "ground_state": {"method": "r²SCAN", "program": "dft", "energy_above_hull_meV_per_atom": 220, "band_gap_eV": 0.0, "band_gap_with_spin_orbit_eV": 0.0, "magnetic_order": "ferromagnetic", "kind_of_order_is_decided_in_this_method": false}, "notes_on_the_results": {"notes": ["Neither spin has a gap at the Fermi level in HSE06.", "The remaining notes are on the crystal's structure and ground state.", "The magnetic order is undecided, since the lowest states are too close to rank with confidence.", "With an open 4f shell on Yb, the crystal may really have a gap: in our tests r²SCAN left none in NaYbS₂, to which HSE06 gave 2.2 eV.", "Spin–orbit coupling takes the ground state's density of states at the Fermi level from 0.50 to 0.64 per eV per atom."]}, "run_times": {"this_property": ["HSE06 single point with band energies (8 atoms, 225 k-points, bands at 10 k-points, spin-polarised): 5.3 min on 16 vCPUs (Intel Xeon)."]}}